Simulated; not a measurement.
{"formula": "La2ScPt4Zn3", "space_group": "P-4m2", "property": "optical response and colour of a metal", "method": {"name": "r²SCAN", "program": "dft", "known_error": "In our tests on 21 metals, its reflectance near 633 nm missed the measured one by 4 percentage points in the median, but by 19 to 28 in copper, TiN and AuAl₂, and in an earlier test by 38 in VN."}, "notes": ["The spectrum is that of independent particles, without local fields or spin–orbit coupling. The free electrons' damping isn't calculated, but taken as 0.1 eV. The transitions between bands are smeared by 0.1 eV, and their lifetimes, which would smooth peaks and dips, are left out.", "A reflectance is a flat surface's at normal incidence, and the colour is that of its mirror reflection in daylight. They and ε are means over polarisations. The film is free-standing and has that mean ε, and the sunlight is AM1.5G. The sphere is far smaller than the wavelength, and a value for a range is a mean over photon energy. The dip is the lowest clear local minimum from 390 to 750 nm, and its place is only rough.", "r²SCAN misplaces the f levels of La, so the transitions from or to them are unreliable.", "The lowest plasmon is taken as the first energy at which ε₁ rises through zero with an ε₂ under 2, or under 5 if that zero is sharp. The strongest peak of energy loss can lie far higher. Over 8 eV ε₁ often grazes zero, so the plasmon can be many eV wide, and another zero could have counted. Its energy hasn't been tested against measurement."], "structure": {"cell": {"a": 4.189, "c": 11.337}, "sites": [["La", "2g", 0, 0.5, 0.2686], ["Sc", "1a", 0, 0, 0], ["Pt", "1c", 0.5, 0.5, 0.5], ["Pt", "1d", 0, 0, 0.5], ["Pt", "2g", 0, 0.5, 0.851], ["Zn", "1b", 0.5, 0.5, 0], ["Zn", "2g", 0, 0.5, 0.6258]], "relaxed_in": "r²SCAN", "starting_structure": "a calculated one from the Alexandria database"}, "values": {"unscreened_plasma_energy_of_free_electrons_eV": 3.54, "least_unscreened_plasma_energy_over_polarisations_eV": 2.85, "polarisation_of_plasmon_and_onset": "across c", "lowest_plasmon_eV": 11.3, "interband_onset_eV": null, "reflectance_percent": {"450 nm": 40, "550 nm": 50, "633 nm": 54, "650 nm": 55}, "permittivity_at_633_nm": {"ε1": -3.6, "ε2": 14}, "dip_in_reflectance": {"wavelength_nm": 410, "reflectance_percent": 40}, "interband_ε2": {"0.5 eV": 85, "0.75 eV": 54, "1 eV": 39, "1.25 eV": 32, "1.5 eV": 20, "2 eV": 13, "3 eV": 10, "5 eV": 7.7}, "plasmonic_quality_−ε1/ε2_at_633_nm": 0.26, "colour_CIELAB": {"L*": 76, "a*": -2, "b*": 10, "C*": 10}, "sunlight_absorbed_by_an_opaque_piece_percent": 41, "daylight_through_a_10_nm_film_percent": 33, "width_of_hyperbolic_range_eV": 0.0, "absorption_of_a_small_sphere_in_water_um2_per_um3": {"400 to 700 nm": 21, "700 to 1350 nm": 5.6}, "mean_interband_ε2_from_800_to_2500_nm": 43}, "ground_state": {"method": "r²SCAN", "program": "dft", "energy_above_hull_meV_per_atom": 71, "magnetic_order": "none"}, "notes_on_the_results": {"notes": ["The free electrons' plasma energy is 3.54 eV (3.8 across c and 2.8 along c). The plasmon is given for light polarised across c, where the crystal conducts best. That polarisation's ε₁ first rises through zero at 2.80 eV, but with an ε₂ of 10 that is too damped to count as a plasmon. The lowest zero that is sharp, or has little loss, is the plasmon at 11.30 eV.", "Up to 8 eV, the mean ε₂ of the transitions between bands has a local peak of 12 at 3.5 eV. For light polarised across c, the ε₂ of the transitions between bands is already over 1 at 0.3 eV, the lowest energy that is looked at, so no onset is given. A clear window, in which it stays under 1 just above the plasmon, is looked for only where the plasmon lies under 5 eV.", "At 633 nm, depending on the polarisation, it reflects 52% across c and 57% along c, a contrast of 5 points.", "The absorption of a small sphere of it in water has no strong, clear peak between 0.5 and 5 eV, but rises to 69 μm² per μm³ by 5 eV. The sphere's plasmon needs ε₁ near −3.5 and a small ε₂.", "From 2.53 eV to 2.79 eV, ε₁ is negative for one polarisation and positive for another, and that is the widest of several such stretches. But to count as hyperbolic it has to be larger in size than ε₂ in both, and no such range is 0.05 eV wide. Within that stretch it comes nearest at 2.60 eV, where ε is −1.6 + 10i across c and 1.2 + 7.9i along c."]}, "run_times": {"this_property": ["r²SCAN single point with independent-particle optics (10 atoms, 288 k-points, 180 bands, k·p interpolation between the k-points): 1.9 min on 4 vCPUs (Intel Xeon)."]}}